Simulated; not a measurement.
{"subject": "Segregation of Ag to the coincidence interface of Mo(110) with Ru(0001)", "series": ["Guests at the coincidence interface of Mo(110) with Ru(0001), in which the guest changes", "Ag at the interfaces of Mo (bcc), in which the other material or the faces that meet changes"], "method": "Plane-wave PAW r²SCAN, at a cutoff of 450 eV, with no spin–orbit coupling, zero-point energy or entropy. The periodic cell has 154 sites and one guest for every 1.05 nm² of the interface, 9.5 Å from its images. Its size is fixed, and its second interface, whose atoms are held, is 13.3 Å away across the Mo. The learned potential PET-MAD proposed forms at the interface from 33 starts. r²SCAN relaxed 7 of those forms, mostly the likeliest to be lowest. The perfect crystal, in a cell of 128 sites, was searched likewise. The starts had the guest both on sites and in holes, and an atom that it replaces goes to the perfect crystal. A guest beside a vacancy wasn't tried, and a large one may lie lower there. Nor was it tried on the sites of the Ru or inside that, where it may lie lower. Relaxations ran to 0.015 eV/Å, looser than the program's default, on 4 k-points with a Gaussian smearing of 0.25 eV. Each energy is a single point on 24 k-points, at a smearing of 0.15 eV, with a search for lower electronic states, extrapolated to no smearing. In those the program solves a few k-points and interpolates to the rest, which isn't its default, and the search's trials take a coarser mesh. The other cells' meshes are about as dense. The other methods are such single points on r²SCAN's lowest structures, scaled to their own volume of Mo: PBEsol (360 eV, lengths × 0.9932) and RPBE (360 eV, lengths × 1.008). Neighbours are an element's atoms up to 1.25 times as far as its nearest. A segregation energy is a form's energy less that of the guest's lowest form in the perfect crystal, so a negative one means that the interface binds it. Whether the guest would dissolve or precipitate isn't tested.", "known_errors": "In our tests on 6 cases at interfaces, twice the area moved the lowest segregation energy by 0.04 eV on average (8% of the mean size, and at most 0.11 eV), and the change in the work of separation by 0.07 eV on average (8% of the mean size, and at most 0.18 eV). Harder searches on other potentials found a form over 0.05 eV lower, in the bulk or at the interface, in none of 20 random cases, and on the faces in 4 of 20. None of those tests had a compound wire or SiO2. ", "lab_check": "Too few measurements could be compared to pass or fail our segregation energies at interfaces. Against the only one, a loosely measured enthalpy at Al's interface with Al₂O₃, r²SCAN bound the guest too weakly, by 57% of the measured size.", "clean_interface": {"method": "r²SCAN", "surface_cells_of_wire_and_partner": [15, 16], "angle_between_their_shortest_lattice_vectors_deg": 24.7, "wire_strain_percent": 0, "partner_principal_strains_percent": [3.0, 0.9], "wire_thickness_A": 13.3, "partner_thickness_A": 8.6, "wire_atoms_in_a_full_layer": 15, "wire_atoms_added_at_the_interface": 0, "wires_outer_layers": [{"atoms": 15, "spacing_from_the_partners_first_layer_A": 2.27}], "pairs_across_the_interface": {"Mo-Ru": {"shortest_A": 2.43, "within_3.6_A": {"pairs_per_nm2": 51.3, "mean_A": 2.94}}}, "work_of_separation_J_m2": 4.95, "work_of_parting_one_layer_within_the_wire_J_m2": 5.99, "found_by": "learned potentials' searches over translations and the number of the wire's atoms, with the lowest forms relaxed in r²SCAN. The orientation and termination were chosen, and the interface was kept sharp."}, "in_the_perfect_crystal": [{"form": "in place of Mo", "r²SCAN": {"site_without_the_guest": {"neighbours": "14 Mo at a mean 2.91 Å", "Voronoi_volume_A3": 15.6}, "guest_to_neighbours_A": {"Mo": [2.79, 2.79, 2.79, 2.79, 2.79, 2.79, 2.79, 2.79, 3.11, 3.11, 3.12, 3.12, 3.12, 3.12]}, "guest_Voronoi_volume_A3": 16.3, "largest_move_of_the_host_A": 0.06, "guest_Bader_charge_e": -0.61}}], "at_the_interface": [{"form": "in place of Mo, 1.1 Å from the plane", "such_places_per_nm2": 1.9, "r²SCAN": {"site_without_the_guest": {"neighbours": "1 Ru at a mean 2.43 Å and 10 Mo at a mean 2.90 Å", "Voronoi_volume_A3": 15.9}, "guest_to_neighbours_A": {"Ru": [2.57], "Mo": [2.7, 2.71, 2.79, 2.82, 2.82, 2.86, 3.02, 3.03, 3.06, 3.11]}, "guest_Voronoi_volume_A3": 16.7, "largest_move_of_the_host_A": 0.18, "guest_Bader_charge_e": -0.5, "segregation_energy_eV": -0.68}}, {"form": "in place of Mo, 1.1 Å from the plane (the roomiest site)", "such_places_per_nm2": 0.95, "r²SCAN": {"site_without_the_guest": {"neighbours": "1 Ru at a mean 2.43 Å and 10 Mo at a mean 2.90 Å", "Voronoi_volume_A3": 15.9}, "guest_to_neighbours_A": {"Ru": [2.57], "Mo": [2.69, 2.71, 2.8, 2.8, 2.84, 2.85, 3.03, 3.03, 3.04, 3.16]}, "guest_Voronoi_volume_A3": 16.7, "largest_move_of_the_host_A": 0.16, "guest_Bader_charge_e": -0.5, "segregation_energy_eV": -0.57}}, {"form": "in place of Mo, 1.2 Å from the plane", "such_places_per_nm2": 0.95, "r²SCAN": {"site_without_the_guest": {"neighbours": "3 Ru at a mean 2.78 Å and 10 Mo at a mean 2.89 Å", "Voronoi_volume_A3": 15.6}, "guest_to_neighbours_A": {"Ru": [2.64, 2.93, 2.93], "Mo": [2.73, 2.79, 2.82, 2.82, 2.86, 2.87, 2.92, 3.09, 3.1, 3.23]}, "guest_Voronoi_volume_A3": 16.4, "largest_move_of_the_host_A": 0.13, "guest_Bader_charge_e": -0.47, "segregation_energy_eV": -0.48}}, {"form": "in place of Mo, 1.1 Å from the plane", "such_places_per_nm2": 1.9, "r²SCAN": {"site_without_the_guest": {"neighbours": "3 Ru at a mean 2.82 Å and 10 Mo at a mean 2.91 Å", "Voronoi_volume_A3": 15.8}, "guest_to_neighbours_A": {"Ru": [2.68, 2.76, 3.22], "Mo": [2.73, 2.77, 2.78, 2.8, 2.88, 2.88, 3.03, 3.09, 3.11, 3.17]}, "guest_Voronoi_volume_A3": 16.5, "largest_move_of_the_host_A": 0.08, "guest_Bader_charge_e": -0.46, "segregation_energy_eV": -0.44}}, {"form": "in place of Mo, 1.1 Å from the plane", "such_places_per_nm2": 1.9, "r²SCAN": {"site_without_the_guest": {"neighbours": "2 Ru at a mean 2.72 Å and 10 Mo at a mean 2.90 Å", "Voronoi_volume_A3": 15.7}, "guest_to_neighbours_A": {"Ru": [2.6, 3.0, 3.21], "Mo": [2.71, 2.74, 2.77, 2.81, 2.84, 2.85, 3.02, 3.04, 3.14, 3.21]}, "guest_Voronoi_volume_A3": 16.5, "largest_move_of_the_host_A": 0.1, "guest_Bader_charge_e": -0.49, "segregation_energy_eV": -0.34}}, {"form": "in place of Mo, 1.1 Å from the plane", "such_places_per_nm2": 1.9, "r²SCAN": {"site_without_the_guest": {"neighbours": "3 Ru at a mean 2.77 Å and 10 Mo at a mean 2.90 Å", "Voronoi_volume_A3": 15.5}, "guest_to_neighbours_A": {"Ru": [2.69, 2.77, 2.95], "Mo": [2.74, 2.78, 2.8, 2.81, 2.82, 2.86, 2.99, 3.09, 3.14, 3.26]}, "guest_Voronoi_volume_A3": 16.3, "largest_move_of_the_host_A": 0.11, "guest_Bader_charge_e": -0.47, "segregation_energy_eV": -0.34}}, {"form": "in place of Mo, 1.1 Å from the plane (the tightest site)", "such_places_per_nm2": 1.9, "r²SCAN": {"site_without_the_guest": {"neighbours": "3 Ru at a mean 2.77 Å and 10 Mo at a mean 2.89 Å", "Voronoi_volume_A3": 15.3}, "guest_to_neighbours_A": {"Ru": [2.68, 2.84, 2.88], "Mo": [2.73, 2.75, 2.76, 2.76, 2.79, 2.82, 3.04, 3.12, 3.17, 3.22]}, "guest_Voronoi_volume_A3": 16.1, "largest_move_of_the_host_A": 0.13, "guest_Bader_charge_e": -0.51, "segregation_energy_eV": -0.23}}], "lowest_form": {"segregation_energy_eV": {"r²SCAN": -0.68, "PBEsol": -0.63, "RPBE": -0.62}, "agreement": "The methods agree on the sign. In r²SCAN, PBEsol and RPBE the interface binds the guest. They span 0.06 eV, or 9% of the largest."}, "cohesion": {"method": "The cell is parted between its two materials by 13 Å of vacuum, with a dipole correction, and relaxed. The change in the work of separation is the guest's energy on the faces less that in its lowest form at the interface (Rice and Wang's measure), so a positive one strengthens it and a negative one embrittles it. This is ideal brittle parting, with no plasticity, and it matters only as far as the guest gathers there. r²SCAN relaxed 4 of the potential's forms on the faces. The two materials stay joined at the cell's second interface.", "lab_check": "This sort missed its lab check, of the sign of a guest's effect on adhesion. With the guest in the lowest form that counted on either face, r²SCAN (in some cases r²SCAN+rVV10) had the right sign in 12 of 13 cases where it lowers a measured adhesion, and in 6 of 11 where it raises one (3 of 11 before we found values on oxides' faces unsound, and stopped counting them). With the guest kept on the wire's face those were 9 of 13 and 9 of 11. Most of the measurements are loose, and a bare face can be far more reactive than a real one.", "with_the_guest_on_the_face_of_the_wire": {"form": "added, 2.2 Å beyond the outermost plane of the face of Mo", "r²SCAN": {"guest_to_neighbours_A": {"Mo": [2.74, 2.74, 3.1, 3.12]}, "largest_move_of_the_host_A": 0.04, "guest_Bader_charge_e": -0.25, "change_in_work_function_eV": -0.27, "segregation_energy_eV": -1.91}, "change_in_work_of_separation_eV_per_guest": {"r²SCAN": -1.23, "PBEsol": -1.09, "RPBE": -1.47}, "at_this_coverage": {"r²SCAN": {"J_m2": -0.19, "percent_of_the_clean_work": -3.8}}, "agreement": "The methods agree on the sign. In r²SCAN, PBEsol and RPBE it lowers the work of separation of the interface. They span 0.38 eV, or 26% of the largest."}, "with_the_guest_on_the_face_of_the_other_material": {"form": "added, 2.2 Å beyond the outermost plane of the face of Ru", "r²SCAN": {"guest_to_neighbours_A": {"Ru": [2.74, 2.74, 2.74]}, "largest_move_of_the_host_A": 0.03, "guest_Bader_charge_e": 0.02, "change_in_work_function_eV": -0.4, "segregation_energy_eV": -1.84}, "change_in_work_of_separation_eV_per_guest": {"r²SCAN": -1.16, "PBEsol": -1.0, "RPBE": -1.36}, "at_this_coverage": {"r²SCAN": {"J_m2": -0.18, "percent_of_the_clean_work": -3.6}}, "agreement": "The methods agree on the sign. In r²SCAN, PBEsol and RPBE it lowers the work of this parting, which isn't the easiest. They span 0.36 eV, or 26% of the largest."}}, "structure": {"about": "The lowest form at the interface, relaxed in r²SCAN, in Å, from the guest outwards. The interface is normal to z.", "cell": [[-5.457, -7.718, 0.0], [11.824, -2.573, 0.0], [-0.055, -0.078, 21.991]], "atoms": "Ag 0.00 0.00 0.00; Ru 0.37 0.14 2.54; Mo -0.92 -1.32 -2.17; Mo 0.93 1.33 -2.17; Mo -2.79 0.00 0.13; Mo 1.01 -2.63 0.14; Mo -0.92 2.66 0.16; Mo 2.85 -0.02 0.14; Mo -1.79 1.27 -2.08; Mo 1.81 -1.26 -2.08; Mo -1.75 -2.51 0.14; Mo 1.81 2.52 0.10; Ru -2.17 -1.00 2.43; Ru -1.95 1.66 2.34; Ru 0.04 -2.63 2.43; Ru 2.51 -1.46 2.37; Ru 0.58 2.85 2.41; Ru 2.82 1.31 2.38; Mo -0.01 0.01 -4.34; Mo 0.00 -3.84 -2.11; Mo -3.63 -1.28 -2.10; Mo 0.00 3.86 -2.10; Mo -3.60 2.53 0.13; Mo 3.65 1.29 -2.10; Mo 3.64 -2.58 0.15; Ru -1.24 0.28 4.53; Ru 1.00 -1.34 4.52; Ru 1.28 1.45 4.51; Ru -4.39 0.64 2.39; Ru -2.47 -3.76 2.28; Mo 0.91 -2.56 -4.33; Mo 2.73 0.01 -4.33; Mo -2.74 0.01 -4.33; Mo -0.92 2.59 -4.33; Mo -2.72 -3.85 -2.11; Mo -4.54 1.30 -2.09; Mo -2.72 3.87 -2.10; Mo 2.74 -3.85 -2.10; Mo 4.49 2.59 0.13; Mo 4.57 -1.28 -2.10; Mo -4.49 -2.68 0.12; Ru -1.74 4.37 2.46; Ru 2.42 -4.17 2.33; Mo -1.83 -2.57 -4.35; Mo 1.82 2.59 -4.34; Ru -1.51 -2.48 4.55; Mo -5.48 -0.02 0.15; Ru -1.02 2.98 4.56; Mo 5.55 0.08 0.13; Ru 5.00 -0.48 2.43; Ru -4.73 -2.00 2.45; Ru 3.48 -0.20 4.51; Ru -3.72 -0.81 4.53; Ru -4.28 3.41 2.41; Ru -3.51 1.94 4.52; Ru 0.82 -4.05 4.50; Mo 3.63 -2.56 -4.31; Mo -3.63 2.58 -4.31; Ru 3.32 -2.90 4.53; Ru 5.44 2.33 2.41; Ru 3.79 2.56 4.50; Ru 0.38 0.15 6.61; Mo -0.93 -1.27 -6.55; Mo 0.89 1.29 -6.56; Mo -4.56 -2.56 -4.32; Mo 4.54 2.58 -4.33; Mo -6.35 -1.28 -2.09; Mo 6.37 1.30 -2.12; Mo 1.81 -1.27 -6.55; Mo -1.84 1.30 -6.56; Mo 5.46 0.01 -4.32; Mo -5.46 0.01 -4.33; Ru -3.99 -3.54 4.51; Ru -2.12 -1.02 6.61; Ru -1.93 1.70 6.60; Ru 0.10 -2.65 6.61; Ru 0.57 2.87 6.61; Ru 2.59 -1.50 6.60; Ru -3.31 4.65 4.51; Ru 2.91 1.26 6.57; Ru -6.91 -0.58 2.41; Ru 5.99 0.88 4.50; Ru -6.01 0.73 4.52; Mo -0.02 -3.84 -6.55; Mo 3.62 1.30 -6.55; Mo -0.02 3.87 -6.55; Mo -3.66 -1.28 -6.56; Mo -7.26 -2.49 0.15; Mo 7.26 2.53 0.09; Ru -4.43 0.66 6.57; Ru -2.40 -3.76 6.59; Ru -6.26 -2.00 4.53; Mo 2.72 -3.84 -6.55; Mo 4.53 -1.27 -6.56; Mo 2.71 3.87 -6.56; Mo -2.75 3.87 -6.55; Mo -4.57 1.30 -6.55; Ru -1.72 4.43 6.62; Ru 2.42 -4.18 6.56; Ru 5.09 -0.42 6.58; Ru -4.63 -2.10 6.61; Ru -4.22 3.35 6.60; Mo -0.03 0.01 -8.77; Ru -1.16 0.24 8.71; Ru 5.38 2.36 6.60; Ru 0.92 -1.30 8.70; Mo -7.28 -2.56 -4.32; Mo 7.27 2.58 -4.33; Ru 1.40 1.48 8.67; Mo 0.89 -2.55 -8.77; Mo 2.70 0.02 -8.78; Mo -0.94 2.58 -8.78; Mo -2.77 0.01 -8.78; Mo 6.35 1.30 -6.55; Mo -6.38 -1.27 -6.55; Ru -1.48 -2.49 8.79; Mo 1.79 2.58 -8.78; Mo -1.85 -2.56 -8.78; Ru -1.02 2.97 8.79; Ru 3.54 -0.23 8.71; Ru -3.69 -0.71 8.67; Ru -6.92 -0.56 6.61; Ru 0.87 -4.07 8.69; Ru -3.50 1.98 8.76; Mo 3.61 -2.55 -8.76; Mo -3.67 2.59 -8.78; Ru 3.38 -2.86 8.83; Ru 3.87 2.55 8.76; Mo 4.52 2.59 -8.79; Mo -4.58 -2.56 -8.77; Ru -4.01 -3.53 8.71; Mo 5.44 0.03 -8.78; Mo -5.48 0.02 -8.78; Ru -3.29 4.66 8.69; Ru 5.99 0.83 8.66; Ru -6.02 0.74 8.71; Ru -6.16 -2.09 8.70; Mo 0.73 1.17 10.98; Mo -0.93 -1.25 -10.98; Mo -1.93 1.25 10.97; Mo 1.81 -1.34 10.99; Mo 3.52 1.22 10.96; Mo -0.07 -3.83 -10.99; Mo -0.03 3.90 -10.98; Mo 7.25 2.60 -8.75; Mo -3.76 -1.44 10.98; Mo -7.31 -2.55 -8.77; Mo 2.66 3.79 10.97; Mo 4.53 -1.23 -10.99; Mo -4.64 1.20 10.96; Mo 2.61 -3.95 10.99; Mo -2.75 3.86 -10.99; Mo 6.39 1.40 -10.99; Mo -6.49 -1.26 10.99"}, "run_times": ["relaxations with the learned potential PET-MAD, which propose the guest's sites, 3 runs (128 to 154 atoms): 97 to 140 s each on 16 vCPUs (AMD EPYC, Intel Xeon).", "r²SCAN relaxation, 13 runs (128 to 154 atoms): 177 to 830 s each on 8 vCPUs (AMD EPYC, Intel Xeon).", "r²SCAN single point, with a search for lower electronic states, in the DFT code, 9 runs (128 to 154 atoms): 340 to 2,632 s each on 16 vCPUs (AMD EPYC, AMD EPYC 9755, Intel Xeon).", "r²SCAN single point, with a search for lower electronic states, in the DFT code, 2 runs (128 to 154 atoms): 37 to 91 s each on one H200.", "PBEsol stresses of the perfect crystal, for its lattice, in the DFT code (1 atoms): 5 s on 16 vCPUs (AMD EPYC).", "PBEsol single point, with a search for lower electronic states, in the DFT code, 2 runs (128 to 154 atoms): 223 to 605 s each on 16 vCPUs (Intel Xeon).", "PBEsol single point, with a search for lower electronic states, in the DFT code (128 atoms): 25 s on one H200.", "RPBE stresses of the perfect crystal, for its lattice, in the DFT code (1 atoms): 4 s on 16 vCPUs (AMD EPYC).", "RPBE single point, with a search for lower electronic states, in the DFT code, 2 runs (128 to 154 atoms): 317 to 1,498 s each on 16 vCPUs (Intel Xeon).", "RPBE single point, with a search for lower electronic states, in the DFT code (128 atoms): 15 s on one H200.", "PBEsol single point, with a search for lower electronic states, in the DFT code, 5 runs (154 to 155 atoms): 29 to 52 s each on one H100.", "RPBE single point, with a search for lower electronic states, in the DFT code, 5 runs (154 to 155 atoms): 36 to 48 s each on one H100.", "r²SCAN relaxation (154 atoms): 15 s on one H200.", "r²SCAN relaxation, 5 runs (154 to 155 atoms): 20 to 44 s each on one H100.", "r²SCAN single point, with a search for lower electronic states, in the DFT code, 3 runs (154 to 155 atoms): 102 to 113 s each on one H100.", "r²SCAN single point, with a search for lower electronic states, in the DFT code, in which at least one calculation stopped for want of memory: 234 s on 16 vCPUs (Intel Xeon)."]}